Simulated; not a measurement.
{"formula": "LiCl", "space_group": "Fm-3m", "property": "the electronic and static permittivities, Born charges and optical vibrations at Γ", "method": {"name": "the dielectric response, starting from the crystal as relaxed in BLYP", "program": "our DFT code", "run_in": "BLYP", "as_run": ["Our DFT code calculated the response to a field and the vibrations at Γ by perturbation theory in BLYP, for the relaxed crystal."], "by_quantity": ["birefringence: BLYP, of the electrons alone, at long wavelengths; in size", "refractive index: BLYP, of the electrons alone, at long wavelengths"], "in_general": "Perturbation theory gives the electronic permittivity and, except in most magnets, the Born charges. Where it can't take the ground state's functional, another stands in. Harmonic vibrations give the ions' part. Against measurements, r²SCAN's electronic permittivity was typically 5% off (HSE06's 2%), at worst 31% high or 66% low, and the top frequency 3%. Across 120 crystals, r²SCAN's static permittivity was typically 4% off below 20, and 21% above. Our DFT code gives the electrons' response and force constants. A repeat uses VASP. Our own scripts take slopes where runs give only forces or Berry phases, impose symmetry and sum rules, find the modes, and apply Gonze and Lee's formulas."}, "notes": ["Our DFT code calculated the response to a field and the vibrations at Γ by perturbation theory in BLYP, for the relaxed crystal."], "values": {"electronic_permittivity": 2.84, "static_permittivity": 28.1, "refractive_index": 1.684, "birefringence": 0, "lowest_optical_vibration_at_Γ_in_cm⁻¹": 116, "highest_vibration_at_Γ_without_the_longitudinal_shift_in_cm⁻¹": 116, "highest_vibration_at_Γ_with_the_longitudinal_shift_in_cm⁻¹": 365}, "structure": {"cell": {"a": 5.231}, "sites": [["Li", "4a", 0, 0, 0], ["Cl", "4b", 0.5, 0.5, 0.5]], "relaxed_in": "BLYP", "starting_structure": "a measured one from the Crystallography Open Database"}, "notes_on_the_results": {"notes": ["Electronic permittivity ε∞, with the ions held: 2.84. Well below the gap and above the vibrations, the mean gives a refractive index of 1.684.", "Born charges in e, as means over directions: Li +1.20, Cl −1.20.", "Static permittivity, with the ions free and the cell held: 28.1. The ions' part comes from the vibration at 116 cm⁻¹, whose kinetic energy is 84% Li and 16% Cl.", "Optical vibrations at Γ, without the longitudinal shift, in cm⁻¹: 116* (×3). Those marked * are infrared-active. With the field that a long polar wave brings, the highest frequency in any direction is 365 cm⁻¹."]}, "run_times": {"this_calculation": ["Our DFT code, BLYP DFPT Γ-point phonons, permittivity and Born charges with their ground state (2 atoms, 6×6×6 k-mesh, 6×6×6 k-mesh for the field's response in a reduced basis): 12 s on 4 vCPUs (Intel Xeon)."]}}